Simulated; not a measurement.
{"formula": "Ba2NiTaO6", "space_group": "Fm-3m", "property": "band gap", "method": {"name": "HSE06, without phonons or spin–orbit coupling", "program": "dft", "known_error": "In our tests HSE06 and r²SCAN disagreed on which magnets are half-metals, as on Co₂MnSi and Co₂FeSi, and we have no test of one spin's gap against measurement."}, "notes": ["HSE06 exaggerates a metal's splitting of the spins, and can make a half-metal of one that really has no such gap, or no moments.", "The calculation keeps the crystal's symmetry, so it could miss a gap that needs orbitals or charges to order, or atoms to pair.", "The remaining notes are on the crystal's structure and ground state.", "r²SCAN+U can choose the wrong magnetic order, or give one to a crystal that really has none."], "caution": "The crystal's structure or ground state is in some doubt; see the notes after the results.", "structure": {"cell": {"a": 8.064}, "sites": [["Ba", "8c", 0.25, 0.25, 0.25], ["Ni", "4a", 0, 0, 0], ["Ta", "4b", 0.5, 0.5, 0.5], ["O", "24e", 0.2533, 0, 0]], "relaxed_in": "r²SCAN+U (U = 2.4 eV on Ni)", "starting_structure": "a calculated one from the Open Quantum Materials Database"}, "values": {"band_gap_eV": 0.0, "gap_of_one_spin_eV": 4.21, "sizes_of_the_largest_moments_within_atomic_spheres_μB": {"Ni": 1.38, "O": 0.1}}, "ground_state": {"method": "r²SCAN+U", "program": "dft", "energy_above_hull_meV_per_atom": 68, "band_gap_eV": 0.0, "band_gap_with_spin_orbit_eV": 0.0, "magnetic_order": "ferromagnetic"}, "notes_on_the_results": {"notes": ["It is a half-metal in HSE06: the minority spin has a gap of 4.21 eV, with the Fermi level about 0.6 eV above the gap's lower edge.", "In r²SCAN+U it is a half-metal too.", "The remaining notes are on the crystal's structure and ground state.", "The crystal's relaxation began in space group I4/mmm with 10 atoms in the primitive cell, and ended within 0.03 Å of the higher symmetry of space group Fm-3m.", "The crystal comes out as a metal with its U, which suits insulators: a U favours moments, and an order of charges or orbitals that would open a gap can be missed."]}, "run_times": {"this_property": ["HSE06 single point with band energies, 2 runs (10 atoms, 5×5×5 k-mesh, bands at 11 k-points, spin-polarised): 66 to 79 s each on 16 vCPUs (AMD EPYC).", "PBEsol+U single point, 2 runs (10 atoms, 3×3×3 k-mesh, spin-polarised): 8 s each on 4 vCPUs (AMD EPYC).", "PBEsol+U search for the lowest filling of the orbitals (10 atoms, 3×3×3 k-mesh, spin-polarised, light settings): 24 s on 4 vCPUs (AMD EPYC).", "Together these used 41 vCPU-minutes."]}}